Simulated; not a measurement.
{"material": "amorphous Fe₆₅B₂₅Si₁₀", "nominal_atomic_percent": {"B": 25.0, "Fe": 65.0, "Si": 10.0}, "how_its_cells_were_made": "The learned potential PET-OMat-S 1.0 cooled 4 melts of about 100 atoms (starting temperature 2400 to 2700 K) at 67 to 75 K/ps, with its pressure corrected to DFT's, to 45% of their starting temperature, and then to 300 K in a few ps. VASP, in r²SCAN at one k-point, with collinear spin from a ferromagnetic start, then relaxed each glass's atoms and volume at 0 K. So fast a quench leaves more disorder than a real glass has, and the composition may really crystallise or unmix.", "cell": "Number 4 of 4. One cell's values scatter about the glass's.", "atoms_in_the_cell": {"B": 26, "Fe": 67, "Si": 10}, "structure": {"method": "A learned potential's quench, relaxed in r²SCAN by VASP.", "cubic_cell_side_angstrom": 10.133, "positions_angstrom": {"B": [[4.7, 9.2, 2.38], [3.09, 1.98, 6.15], [8.46, 7.11, 0.89], [5.7, 7.3, 10.13], [3.62, 8.1, 9.36], [5.44, 3.03, 3.17], [1.39, 2.26, 8.47], [2.19, 8.7, 6.85], [6.87, 0.23, 6.2], [1.92, 9.38, 4.08], [8.37, 9.78, 9.28], [0.57, 6.17, 3.51], [8.93, 8.81, 3.33], [1.29, 1.81, 2.33], [5.31, 9.55, 6.56], [0.13, 4.05, 0.55], [5.35, 1.8, 8.72], [2.29, 0.9, 9.26], [3.22, 9.78, 10.11], [7.48, 8.25, 4.15], [0.52, 9.29, 7.54], [0.86, 8.26, 0.76], [1.83, 5.36, 6.58], [0.07, 3.27, 5.25], [4.24, 4.9, 8.25], [6.4, 4.38, 0.58]], "Fe": [[6.25, 5.6, 8.95], [5.96, 6.77, 4.04], [9.73, 8.06, 9.26], [6.73, 1.77, 4.4], [8.56, 6.77, 2.95], [2.54, 6.08, 2.66], [0.8, 8.15, 2.88], [1.0, 3.85, 2.46], [5.12, 9.21, 0.34], [7.42, 5.55, 5.74], [9.81, 1.38, 6.12], [9.15, 7.39, 5.24], [6.83, 8.59, 2.1], [7.41, 8.01, 9.57], [1.68, 4.65, 4.62], [8.39, 4.99, 0.06], [4.18, 7.94, 5.93], [5.77, 3.62, 7.59], [2.86, 8.29, 1.27], [7.01, 2.78, 1.82], [8.12, 3.12, 5.89], [9.41, 2.01, 1.13], [6.69, 6.18, 1.36], [5.44, 1.0, 2.32], [9.92, 5.0, 6.59], [4.14, 1.38, 0.29], [5.64, 9.58, 4.35], [1.75, 7.18, 5.12], [7.07, 0.58, 0.41], [9.16, 9.19, 1.18], [2.17, 4.47, 8.61], [3.53, 8.15, 3.69], [1.72, 2.58, 0.31], [0.55, 9.32, 5.5], [9.17, 2.44, 3.64], [9.78, 3.19, 8.81], [0.19, 6.22, 1.32], [5.27, 5.9, 6.6], [5.33, 7.89, 8.15], [7.06, 2.82, 9.48], [1.82, 0.71, 7.17], [9.36, 4.86, 4.31], [1.81, 8.94, 8.99], [7.02, 4.49, 3.53], [3.61, 4.04, 6.31], [4.17, 2.0, 4.38], [6.45, 0.05, 8.26], [4.64, 3.63, 9.98], [0.65, 7.19, 7.26], [1.34, 0.19, 0.97], [5.22, 1.55, 6.5], [3.31, 2.8, 2.29], [1.85, 6.72, 9.83], [3.05, 6.74, 7.66], [1.45, 3.16, 6.68], [3.3, 10.07, 5.46], [0.17, 0.3, 3.23], [8.66, 9.29, 7.23], [8.34, 10.09, 4.86], [3.93, 9.94, 8.09], [6.8, 8.15, 6.11], [0.03, 0.66, 9.04], [1.66, 1.82, 4.54], [4.11, 6.12, 10.02], [3.47, 2.43, 8.19], [3.02, 0.35, 2.77], [4.87, 4.73, 2.14]], "Si": [[7.97, 4.42, 7.87], [7.92, 0.63, 2.6], [4.74, 7.14, 2.0], [8.23, 1.48, 7.89], [3.8, 5.82, 4.7], [0.07, 5.56, 8.95], [8.22, 6.9, 7.59], [5.67, 3.8, 5.24], [8.85, 4.3, 2.14], [2.58, 4.65, 0.86]]}}, "density": {"method": "The volume that VASP's r²SCAN gave after the learned potential's quench.", "known_error": "Against 31 measured amorphous metals it was 3% high on average, and its root-mean-square error in a change was 9%.", "g_per_cm3": 6.87}}